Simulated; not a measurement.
{"formula": "BaCuSb", "space_group": "P6_3/mmc", "property": "electron–phonon coupling and superconductivity", "method": {"name": "An attempt at harmonic phonons and their coupling to the electrons by linear response in PBEsol, with spin–orbit coupling, and then at the isotropic Eliashberg equations, with an assumed μ* of 0.13, the conventional value (arXiv:cond-mat/9604124), which we take at the phonons' root mean square energy", "program": "dft"}, "notes": ["The second relaxation and the linear response have no dispersion forces.", "The second relaxation has no spin–orbit coupling.", "It's in PBEsol since the DFT code's linear response in r²SCAN doesn't take spin–orbit coupling."], "caution": "Some of these results are doubtful; see the notes after them.", "structure": {"cell": {"a": 4.572, "c": 9.517}, "sites": [["Ba", "2a", 0, 0, 0], ["Cu", "2c", "1/3", "2/3", 0.25], ["Sb", "2d", "1/3", "2/3", 0.75]], "relaxed_in": "r²SCAN+rVV10", "starting_structure": "a calculated one from the Materials Project"}, "values": {"electron_phonon_coupling_lambda": null, "superconducting_temperature_K": null}, "ground_state": {"method": "r²SCAN+rVV10", "program": "dft", "energy_above_hull_meV_per_atom": 0, "magnetic_order": "none"}, "notes_on_the_results": {"notes": ["No value is given. It is a semimetal or a poor metal, with a plasma energy of 1.3 eV in PBEsol, whose few carriers depend too much on the functional and the mesh.", "The run's numbers follow all the same. They may be far off.", "The DFT code relaxed the crystal again in PBEsol, where its volume is 2.5% smaller. Linear response gave its harmonic phonons and their coupling to the electrons, with spin–orbit coupling, on a mesh that stands for a supercell 14 Å wide. The electrons' smearing of 0.4 eV, with which the phonons were calculated, can hide a weak charge-density wave. For the sums over the Fermi surface, the phonons and their coupling were interpolated onto a much denser mesh.", "Coupling: λ = 0.09, with 0.12 states per eV per atom at PBEsol's Fermi level. The phonons that couple have a logarithmic mean of 8.6 meV and a root mean square of 11.4 meV, so λ⟨ω²⟩ = 12 meV². That product goes inversely as the mass of the atoms that move, so it weighs light atoms most, and compares the strength of scattering only between crystals of like masses. The highest phonon is 22.1 meV.", "Phonons under 10.0 meV give half of λ. By wavevector, the 9% of the zone that couples most strongly gives half. The three lowest of the 18 branches give 37%. By the atoms that move, Ba gives 0.04, Cu gives 0.02 and Sb gives 0.03.", "Transition: the isotropic Eliashberg equations give none down to 0.1 K with an assumed repulsion of μ* = 0.13, or even 0.10.", "The coupling makes the electrons 1 + λ = 1.09 times as heavy, and with that their heat capacity over the temperature is γ = 0.89 mJ/(mol K²) per formula unit. The bands alone give a plasma energy of E = 1.3 eV and a Fermi speed of v = 0.39 × 10⁶ m/s, in the mean over directions. With no isotropic transition, no gap, penetration depth or coherence length is given.", "With an eighth of the points on the mesh for the Fermi surface, λ comes out 2% lower. The full mesh's density of states is within 3% of the converged one. The phonons' own mesh wasn't refined. At q = (0.5, 0, 0) and q = (0.5, 0, 0.5) in the reciprocal axes of the cell that is given, where a distortion would double the primitive cell, the phonons are merely interpolated, so an instability there could be missed.", "The remaining notes are on the crystal's structure and ground state.", "The ground state's bands, in r²SCAN+rVV10, touch or overlap only slightly, and that functional can close a real gap."], "on_the_method": {"known_error": "In our tests on 11 heavy superconductors it gave 0.4 to 3.4 times the measured transition temperatures, and typically 0.8 times. Those runs had passed the checks that this one failed."}}, "run_times": {"this_property": ["PBEsol single point, 2 runs (6 atoms): 5 s (75 k-points) and 9 s (726 k-points) on 4 vCPUs (AMD EPYC).", "PBEsol relaxation (6 atoms, 256 k-points, 4 steps): 10 s on 4 vCPUs (AMD EPYC).", "PBEsol+SOC DFPT electron–phonon coupling with its ground state, Boltzmann resistivity and Eliashberg equations (6 atoms, 144 k-points, 18-point q-mesh, 3,888-point fine k- and q-mesh): 69 min on 60 vCPUs (AMD EPYC).", "Together these used 69 vCPU-hours."]}}